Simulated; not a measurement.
{"material": "amorphous SiO₂/largely crystalline HfO₂ with an oxide layer of 50% Tl and 50% Y", "family": "dipole layers between amorphous silica and largely crystalline hafnia", "design": {"dopant": "Y", "codopant": "Tl", "share": 50}, "added_cations_1e14_per_cm2": {"Tl": 3.63, "Y": 3.63}, "method": "Learned potentials made this structure. NEP89 quenched the two films, and PET-MAD relaxed them, and then, with every mass set to 25 u, melted the middle of the stack at 5000 K, held it at 3200 K for 4.5 ps, cooled it to 1400 K in 9 ps and then to 100 K, and relaxed it. r²SCAN at 500 eV (PAW, Γ point, dipole correction) then relaxed it for up to 12 steps, towards 0.12 eV/Å. Atoms tagged 0 stayed where the potentials put them, and those tagged 2 moved as one body. The undoped stacks' and crystalline oxides' values were calculated beforehand in the DFT code, with the same PAW files. A threshold shift is the vacuum step of a blank, which is the same stack with a layer of HfO₂, less this stack's.", "check_against_measurements": "This method missed its check: for six elements, differences between mean shifts were 0.32 V off, where 0.25 was allowed and predicting no change gives 0.44. That supports a large change's direction, and not its size. The other quantities are unchecked. No measured shift was compared for Tl. Measured with Y alone, in other stacks: −0.14 V for 0.1 nm of its oxide, and −0.22 V for 0.7 nm (Zheng et al., IEEE Transactions on Electron Devices, 2022).", "limits": "There is no silicon channel, gate metal or fixed charge, and the layer was put at the interface by hand. The potentials have no explicit long-range electrostatics. PET-MAD's energies favour large dipoles more than r²SCAN's do, so it probably exaggerates differences between layers. The slab's free faces can set its gap. The melt's height is fixed by an assumed volume for each oxide, which the added thickness mostly repeats.", "note": "This is one small glass. Its step scatters from glass to glass by 0.6 to 1.2 V, depending on the layer, so only the mean of many is a prediction. A state's shares are as the DFT code divides it among the atoms, and another division would give other shares.", "zero_of_the_shifts": "The blank only adds HfO₂ to HfO₂, which should shift nothing, yet its vacuum step lies 0.26 ± 0.05 V from that of the stack with no layer, for an unknown cause. So the zero of these shifts is unsure by about that much, and those from the blank were mostly more negative than the measured ones.", "threshold_shift_of_all_cells_V": {"mean": -0.823, "standard_error": 0.08, "cells": 124, "mean_from_the_stack_with_no_layer": -0.56}, "r2SCAN": {"vacuum_step_hafnia_less_silica_eV": -1.491, "slab_gap_eV": 3.743, "highest_filled_state_shares": {"O": 0.63, "Si": 0.01, "Hf": 0.01, "Tl": 0.33, "Y": 0.02}, "lowest_empty_state_shares": {"O": 0.38, "Si": 0.01, "Hf": 0.06, "Tl": 0.24, "Y": 0.31}, "threshold_shift_V": -0.08, "largest_force_left_eV_per_angstrom": 0.052, "dopants": {"Tl": {"effective_coordination_number": 3.95, "oxygen_bond_angstrom": 2.687, "share_of_its_oxygens_on_Si": 0.33, "share_of_its_oxygens_on_Hf": 0.67}, "Y": {"effective_coordination_number": 4.94, "oxygen_bond_angstrom": 2.242, "share_of_its_oxygens_on_Si": 0.33, "share_of_its_oxygens_on_Hf": 0.6}}, "Si_O_Si_bridges": 44, "oxygens_on_one_Si": 8, "O_O_bonds": 0}, "structure_from_the_learned_potentials": {"cell_angstrom": [10.5, 10.5, 29.0], "elements": "O Si Si O O Si Si O O Si O O O O O O Si Si O O O O O Si O O O O O Si O O Si Si Si O O O O O Si O Si O O Si O Si O O O O O O Si Si Si O Si O Si O O O O O Si Si Si O O O O O O O Hf O O Hf Hf O Hf O Hf O O Hf O O O Hf O O Hf O Hf O O Hf O O O O Hf O O O Hf Hf O O O Hf O Hf O Hf O O O Hf O Hf O Hf O O O Hf O O Hf O O Hf O Hf O O O Hf O O O Tl Y O Tl Tl O Y Tl O Y Y O O O O", "tags": "0111011010010010000011001111000001011000110100110100011000110100110110001221211212112121121222211112112222122112222121112112211212111221221121221111111111111111", "positions_angstrom": [[3.617, 1.126, 7.238], [7.892, 10.006, 15.276], [7.62, 0.88, 11.798], [8.124, 1.0, 10.233], [2.63, 7.328, 5.411], [6.927, 6.222, 11.398], [2.886, 2.342, 11.352], [6.095, 4.151, 5.648], [4.239, 9.313, 12.998], [1.507, 3.139, 6.034], [9.418, 0.23, 5.865], [1.635, 8.32, 9.593], [2.141, 4.634, 5.795], [0.182, 6.115, 5.857], [6.125, 2.795, 9.956], [10.441, 2.784, 5.702], [6.279, 2.517, 5.839], [1.749, 6.162, 6.187], [7.219, 9.412, 6.717], [8.988, 1.961, 7.788], [3.315, 0.891, 11.977], [8.789, 1.114, 12.834], [2.459, 2.173, 5.137], [8.832, 9.543, 6.818], [4.565, 0.484, 18.271], [4.028, 9.084, 10.433], [7.784, 6.48, 10.081], [1.678, 9.422, 11.76], [9.32, 8.074, 6.422], [2.61, 7.685, 8.507], [4.846, 8.746, 6.178], [6.202, 2.205, 7.438], [6.778, 5.261, 6.639], [5.875, 9.36, 13.302], [9.443, 6.507, 6.793], [1.634, 3.093, 12.003], [6.61, 2.156, 12.313], [1.699, 2.822, 7.629], [9.465, 6.393, 8.425], [7.808, 2.2, 5.387], [0.62, 9.238, 10.449], [5.544, 7.095, 11.11], [3.26, 8.761, 5.955], [9.834, 8.234, 10.554], [5.09, 1.649, 5.122], [9.194, 1.832, 6.163], [2.767, 1.875, 9.788], [3.287, 9.799, 11.731], [9.324, 9.931, 8.316], [10.218, 5.628, 10.882], [3.969, 6.852, 8.821], [2.619, 8.9, 7.432], [6.53, 4.688, 8.139], [0.147, 0.302, 10.054], [5.785, 3.268, 11.445], [3.077, 2.262, 8.265], [6.088, 8.315, 7.084], [6.265, 6.781, 6.594], [9.405, 6.696, 10.016], [7.093, 9.664, 16.669], [3.602, 1.123, 5.607], [4.194, 3.291, 11.665], [8.343, 5.433, 6.294], [1.749, 6.509, 7.795], [6.699, 10.008, 12.025], [6.338, 10.442, 14.517], [5.746, 3.326, 8.516], [9.295, 0.817, 9.108], [4.927, 7.838, 9.814], [5.972, 8.356, 8.717], [3.092, 10.142, 5.104], [4.138, 3.494, 8.365], [4.265, 2.568, 19.74], [0.248, 7.894, 21.872], [0.297, 9.645, 23.827], [9.6, 2.386, 19.441], [1.663, 9.644, 22.352], [3.794, 6.168, 16.193], [9.766, 9.985, 18.742], [6.912, 2.637, 22.37], [0.439, 7.963, 19.612], [5.5, 0.892, 21.882], [8.024, 2.985, 18.389], [10.015, 3.522, 14.236], [9.504, 4.388, 23.462], [1.482, 7.525, 17.964], [8.356, 9.641, 23.892], [0.325, 4.243, 19.711], [7.027, 1.158, 18.19], [8.023, 4.387, 22.084], [6.658, 5.866, 20.277], [6.912, 6.138, 22.37], [3.098, 9.642, 23.886], [8.358, 6.141, 23.892], [1.663, 2.643, 22.349], [8.986, 7.677, 19.213], [7.809, 9.386, 18.581], [3.883, 5.871, 19.427], [9.058, 4.791, 18.941], [6.915, 9.639, 22.366], [1.439, 9.62, 20.24], [6.81, 9.886, 20.218], [5.542, 2.637, 23.843], [5.496, 4.386, 21.884], [1.662, 6.144, 22.352], [2.778, 7.894, 22.068], [8.385, 6.341, 16.601], [8.026, 7.889, 22.079], [9.502, 7.89, 23.462], [5.207, 4.454, 19.794], [6.952, 5.01, 14.696], [5.498, 7.883, 21.883], [8.356, 2.637, 23.896], [9.504, 0.89, 23.461], [5.542, 6.135, 23.843], [5.605, 0.801, 16.455], [0.246, 4.392, 21.87], [5.696, 1.11, 19.818], [3.735, 3.941, 17.594], [6.46, 4.501, 18.092], [0.299, 2.643, 23.828], [3.186, 2.046, 17.964], [6.789, 2.788, 20.219], [4.245, 4.391, 23.464], [5.541, 9.639, 23.833], [2.723, 5.853, 17.81], [1.132, 6.097, 20.187], [2.78, 0.891, 22.066], [7.938, 6.59, 12.554], [4.245, 7.89, 23.464], [10.006, 6.15, 14.366], [8.69, 3.286, 16.605], [0.445, 0.874, 19.648], [2.776, 4.396, 22.068], [0.298, 6.141, 23.829], [8.049, 6.78, 14.514], [0.251, 0.897, 21.87], [4.246, 0.89, 23.463], [1.103, 4.587, 17.805], [1.538, 2.665, 20.191], [8.029, 0.89, 22.076], [7.66, 6.289, 18.525], [3.099, 2.642, 23.879], [3.099, 6.144, 23.883], [6.522, 7.87, 18.339], [4.375, 8.328, 19.66], [0.299, 4.81, 12.708], [1.452, 1.119, 17.967], [0.891, 9.627, 16.341], [0.589, 1.19, 13.723], [8.632, 8.755, 14.679], [8.019, 2.68, 14.481], [3.984, 6.688, 13.694], [8.71, 0.834, 15.493], [5.405, 4.564, 16.13], [10.014, 4.874, 16.182], [6.142, 7.913, 13.949], [6.366, 4.73, 11.708], [6.18, 2.522, 15.837], [3.754, 1.443, 16.148]]}, "structure_after_r2SCAN": {"cell_angstrom": [10.5, 10.5, 29.0], "elements": "O Si Si O O Si Si O O Si O O O O O O Si Si O O O O O Si O O O O O Si O O Si Si Si O O O O O Si O Si O O Si O Si O O O O O O Si Si Si O Si O Si O O O O O Si Si Si O O O O O O O Hf O O Hf Hf O Hf O Hf O O Hf O O O Hf O O Hf O Hf O O Hf O O O O Hf O O O Hf Hf O O O Hf O Hf O Hf O O O Hf O Hf O Hf O O O Hf O O Hf O O Hf O Hf O O O Hf O O O Tl Y O Tl Tl O Y Tl O Y Y O O O O", "tags": "0111011010010010000011001111000001011000110100110100011000110100110110001221211212112121121222211112112222122112222121112112211212111221221121221111111111111111", "positions_angstrom": [[3.617, 1.126, 7.238], [7.973, 9.782, 15.315], [7.598, 0.795, 11.788], [8.114, 0.955, 10.231], [2.63, 7.328, 5.411], [6.942, 6.149, 11.382], [2.881, 2.304, 11.368], [6.095, 4.151, 5.648], [4.26, 9.257, 13.024], [1.507, 3.139, 6.034], [9.418, 0.23, 5.865], [1.646, 8.322, 9.598], [2.141, 4.634, 5.795], [0.182, 6.115, 5.857], [6.088, 2.717, 9.934], [10.441, 2.784, 5.702], [6.279, 2.517, 5.839], [1.749, 6.162, 6.187], [7.219, 9.412, 6.717], [8.988, 1.961, 7.788], [3.362, 0.857, 11.972], [8.76, 1.039, 12.827], [2.459, 2.173, 5.137], [8.832, 9.543, 6.818], [4.581, 0.204, 18.343], [4.06, 9.056, 10.46], [7.816, 6.518, 10.106], [1.699, 9.416, 11.764], [9.32, 8.074, 6.422], [2.61, 7.685, 8.507], [4.846, 8.746, 6.178], [6.202, 2.205, 7.438], [6.778, 5.261, 6.639], [5.898, 9.22, 13.304], [9.443, 6.507, 6.793], [1.614, 3.024, 12.034], [6.564, 2.055, 12.291], [1.699, 2.822, 7.629], [9.465, 6.393, 8.425], [7.808, 2.2, 5.387], [0.64, 9.249, 10.456], [5.564, 7.035, 11.097], [3.26, 8.761, 5.955], [9.854, 8.245, 10.557], [5.09, 1.649, 5.122], [9.194, 1.832, 6.163], [2.768, 1.872, 9.793], [3.317, 9.765, 11.754], [9.324, 9.931, 8.316], [10.254, 5.636, 10.883], [3.969, 6.852, 8.821], [2.619, 8.9, 7.432], [6.53, 4.688, 8.139], [0.156, 0.309, 10.051], [5.767, 3.191, 11.425], [3.077, 2.262, 8.265], [6.088, 8.315, 7.084], [6.265, 6.781, 6.594], [9.437, 6.706, 10.018], [7.22, 9.46, 16.735], [3.602, 1.123, 5.607], [4.183, 3.26, 11.693], [8.343, 5.433, 6.294], [1.749, 6.509, 7.795], [6.709, 9.903, 12.037], [6.414, 10.216, 14.569], [5.746, 3.326, 8.516], [9.294, 0.811, 9.109], [4.943, 7.812, 9.818], [5.972, 8.356, 8.717], [3.092, 10.142, 5.104], [4.138, 3.494, 8.365], [4.271, 2.434, 19.544], [0.19, 7.717, 21.98], [0.239, 9.468, 23.935], [9.581, 2.181, 19.51], [1.604, 9.466, 22.46], [3.881, 6.038, 16.219], [9.766, 9.787, 18.914], [6.853, 2.46, 22.479], [0.446, 7.78, 19.678], [5.442, 0.715, 21.99], [7.989, 2.772, 18.492], [9.934, 3.323, 14.284], [9.445, 4.211, 23.571], [1.515, 7.305, 18.053], [8.297, 9.464, 24.0], [0.278, 4.074, 19.8], [7.02, 0.921, 18.309], [7.965, 4.21, 22.192], [6.62, 5.717, 20.361], [6.853, 5.961, 22.478], [3.04, 9.465, 23.995], [8.299, 5.964, 24.0], [1.604, 2.466, 22.458], [8.998, 7.456, 19.211], [7.816, 9.199, 18.7], [3.85, 5.487, 19.306], [8.971, 4.576, 19.069], [6.856, 9.462, 22.474], [1.442, 9.436, 20.344], [6.772, 9.7, 20.323], [5.483, 2.46, 23.951], [5.438, 4.209, 21.992], [1.603, 5.967, 22.46], [2.719, 7.717, 22.176], [8.244, 6.059, 16.626], [7.968, 7.712, 22.187], [9.443, 7.713, 23.57], [5.25, 4.251, 19.937], [6.927, 4.733, 14.664], [5.439, 7.706, 21.992], [8.298, 2.46, 24.004], [9.445, 0.713, 23.569], [5.484, 5.958, 23.951], [5.636, 0.48, 16.52], [0.188, 4.215, 21.979], [5.646, 0.906, 19.89], [3.45, 3.618, 17.147], [6.397, 4.276, 18.182], [0.24, 2.466, 23.936], [3.196, 1.768, 17.827], [6.734, 2.592, 20.327], [4.186, 4.214, 23.573], [5.483, 9.462, 23.941], [2.699, 5.583, 17.725], [1.08, 5.921, 20.312], [2.722, 0.714, 22.174], [7.972, 6.362, 12.572], [4.187, 7.713, 23.573], [9.95, 5.928, 14.42], [8.602, 3.048, 16.687], [0.449, 0.699, 19.762], [2.718, 4.218, 22.176], [0.239, 5.964, 23.937], [8.01, 6.556, 14.535], [0.193, 0.72, 21.978], [4.188, 0.713, 23.571], [0.978, 4.442, 17.885], [1.48, 2.502, 20.324], [7.97, 0.712, 22.184], [7.624, 6.097, 18.584], [3.041, 2.465, 23.987], [3.041, 5.967, 23.992], [6.51, 7.704, 18.422], [4.344, 8.057, 19.712], [0.146, 4.638, 12.694], [1.452, 0.923, 18.058], [1.171, 9.437, 16.415], [0.545, 1.03, 13.779], [8.656, 8.504, 14.708], [7.952, 2.463, 14.537], [3.924, 6.569, 13.725], [8.788, 0.618, 15.472], [5.422, 4.361, 16.169], [9.936, 4.618, 16.214], [6.142, 7.737, 13.891], [6.376, 4.65, 11.612], [6.088, 2.252, 15.946], [3.735, 0.85, 16.129]]}, "run_times": ["melt and quench of 2 cells with the learned potential PET-MAD, 64 runs (160 atoms): 2,143 to 5,660 s each on 4 vCPUs (AMD EPYC, Intel Xeon).", "r²SCAN relaxation, 124 runs (160 atoms): 97 to 1,588 s each on 16 vCPUs (AMD EPYC, Intel Xeon).", "HSE06 single point, 4 runs (160 atoms): 531 to 1,010 s each on 16 vCPUs (AMD EPYC, Intel Xeon)."]}